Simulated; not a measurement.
{"formula": "MnAg4Au3", "space_group": "C2/m", "property": "electric field gradients and quadrupole couplings", "method": {"name": "r²SCAN", "program": "dft", "known_error": "In our tests on 74 crystals, none a known magnet or with a U, 83 quadrupole couplings lay typically 10% from the measured ones, but small ones can be far off, and in four salts with nearly degenerate d orbitals Fe's Mössbauer splittings were mostly 1.6 to 3 times too large."}, "notes": ["Spin–orbit coupling is left out, which can move the gradients at and beside Au. In our tests it moved some heavy elements' by next to nothing, and Bi's in Bi₂Se₃ by over half.", "The gradients are those of the magnetic state, whose order, uneven filling of the orbitals or slight distortion can give a site a gradient or an asymmetry that the structure's symmetry forbids. An NQR line leaves out the hyperfine field of that order, which would split it.", "The remaining notes are on the crystal's structure and ground state.", "r²SCAN can give a metal moments that are too large, or that the real one lacks, and can choose the wrong order."], "caution": "Some of these results are doubtful; see the notes after them.", "structure": {"cell": {"a": 19.766, "b": 2.906, "c": 4.945, "beta": 104.66}, "sites": [["Mn", "2a", 0, 0, 0], ["Ag", "4i", 0.1243, 0, 0.7866], ["Ag", "4i", 0.3772, 0, 0.7188], ["Au", "2d", 0, 0.5, 0.5], ["Au", "4i", 0.2497, 0, 0.2506]], "relaxed_in": "r²SCAN", "starting_structure": "a calculated one from the Alexandria database"}, "values": {"sites": null}, "ground_state": {"method": "r²SCAN", "program": "dft", "energy_above_hull_meV_per_atom": 85, "magnetic_order": "antiferromagnetic"}, "notes_on_the_results": {"notes": ["The gradients are for atoms at rest. Vzz is the tensor's principal value of largest size, in 10²¹ V/m², and η its asymmetry. C_Q is the size of eQVzz/h, for ¹⁹⁷Au, which has spin 3/2 and Q = +547 mb (Stone, IAEA, INDC(NDS)-0833, 2021). A site's number counts its element's sites in the structure's order. None is given as a value, since a gradient at Au didn't settle.", "The gradient at Au1 didn't settle, since its Vzz of about +3.23 changes by 1.04 on a coarser mesh of k-points.", "At Au2, Vzz = +10.4 at 90° to its shortest bond (to Au) and η = 0.14, so ¹⁹⁷Au has C_Q = 138 MHz and its NQR line at 69.1 MHz.", "By Löwdin's projections, Au2's d orbitals hold 9.78 electrons, and dxy + dx²−y² − (dxz + dyz)/2 − dz² is −0.02, with z along the axis of Vzz. These counts move charge from anions to cations, so they compare only between sites with like neighbours, and to about 0.03 electron. A positive imbalance makes Vzz more positive, but uneven p orbitals, which aren't counted, often outweigh it.", "Vzz at other sites: Mn −1.60, Ag1 −2.35, Ag2 −2.27.", "At another element's site that isn't called unsure, a coarser mesh of k-points may change the gradient by up to a quarter, or by 0.04 × 10²¹ V/m² where it is small.", "The remaining notes are on the crystal's structure and ground state.", "In its magnetic order, a distortion strains the crystal by up to 0.2%, which is averaged out in the structure that is given."]}, "run_times": {"this_property": ["r²SCAN single point with electric field gradients (16 atoms, 756 k-points, spin-polarised, 800 eV cutoff): 6.8 min on 32 vCPUs (Intel Xeon).", "r²SCAN single point with electric field gradients (16 atoms, 320 k-points, spin-polarised, 800 eV cutoff): 2.8 min on 16 vCPUs (AMD EPYC).", "r²SCAN single point (16 atoms, 320 k-points, spin-polarised): 3.3 min on 16 vCPUs (AMD EPYC).", "Together these used 5.2 vCPU-hours."]}}